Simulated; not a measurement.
{"title": "A matched pair for the selective deposition of Al₂O₃: Al(iBu)₃, with SiMe₃(NMe₂) as the inhibitor, on Cu(111) and on SiOCH", "precursor": "Al(iBu)₃ [triisobutylaluminium]", "inhibitor": "SiMe₃(NMe₂) [(dimethylamino)trimethylsilane]", "co-reactant": "H₂O [water]", "series": ["Selective deposition: each precursor, after SiMe₃(NMe₂) [(dimethylamino)trimethylsilane], on two surfaces. The first is bare Cu(111), and the second is methylated amorphous SiO₂ (a model of SiOCH), with 2.8 Si–CH₃ and 1.4 OH per nm²"], "method": "Plane-wave PAW DFT, on periodic slabs. Learned potentials quenched any glass and proposed the poses and paths, and r²SCAN+rVV10 refined the lowest, so it gives the structures, bond lengths and charges. The other functionals' energies are single points on those structures, with hybrids only where the slab has a gap. A lower pose or path may exist, and only a few sorts of first reaction were searched. On a layer those were up to three sorts at what is left of the surface, and one attack on the inhibitor.", "known_errors": "Such calculations failed our test of whether they predict a measured selectivity. A kinetic rule, which we fixed beforehand, turned their energies into a call of growth on one surface, on the other, or with no selectivity. It was right for 22 of 50 published cases (44%), where always saying “no selectivity” is right for 25. Of the 25 selective cases it got 6 and had 3 backwards, and it called 9 of the other 25 selective. Where all the functionals agreed it was right for 19 of 38. On 24 further cases it got 11, as does that same guess. This tests the slabs, the energies and that rule together, and says nothing of any one energy's accuracy. The simpler comparisons of rates that are given here weren't tested themselves, and neither they nor the methods' agreement should be read as a forecast of whether or where a film grows. Each surface is one small, ideal patch, which is taken to stay as it is. A rate is that of the most reactive site that was found, however scarce, so a face with few such sites can seem as reactive as one with many. Steps, grain boundaries, dirt, later reactions, the precursor's decomposition in the gas and the growth of nuclei are left out, so a ratio of first steps' rates isn't a film's selectivity. This method's transition states missed our check against measurements: r²SCAN+rVV10 put 18 of 19, mostly of small molecules on silicon and metals, lower against the gas than experiments do, and was off by 0.38 eV on average (76% of their mean size, or 3.7 decades in a rate at 250 °C), and rev-vdW-DF2 by 0.30 eV (59%). A second check judged r²SCAN+rVV10's mean errors by pass marks that we fixed beforehand. Its measurements are mostly of small molecules, and its desorptions mostly of weakly bound ones, near 200 K. The 55 free-energy barriers to desorption from metals were 22% off, mostly too high, which passes, but is no better than guessing one value for all (rev-vdW-DF2 was 30% off, mostly too low, and misses). Without Au and Ag r²SCAN+rVV10's error is 32%, which would miss. The 31 on bare oxides and graphite were 18% off, which passes (rev-vdW-DF2 was 29% off, and misses). The 20 prefactors of desorption were 1.5 decades off, mostly too high, which only just passes, but is no better than guessing one value for all. The 16 free-energy barriers to a first reaction on metals were 26% off, mostly too low, which misses (rev-vdW-DF2 was 26% off, mostly too low, and misses). The 14 free-energy barriers to a layer's decomposition on metals were 51% off, mostly too high, which misses, and is no better than guessing one value for all (rev-vdW-DF2 was 50% off, and misses). The worst was four times too high, in a perfect layer that left its fragments no free site, and 3 more layers gave no value. The 10 chances that a precursor reacts at a collision were 4.2 decades off, too high in 8, which misses, and is no better than guessing one value for all (rev-vdW-DF2 was 4.0 decades off, too high in 8, and misses). About half of those references are our estimates from the dose that saturates a face, whereas the calculation is for its best site. The 12 chances that H₂ or CH₄ reacts at a collision with a metal were 1.6 decades off, too high in 12, which passes (rev-vdW-DF2 was 1.0 decades off, too high in 10, and passes). The 43 full layers' densities were 27% off, which misses. On metals the outcome was right for 42 of 43 molecules that react on heating, and 18 of 27 that leave whole, which misses. Another 5 of its slowest cases hadn't ended. No rate was checked for a precursor of Mo, Ru or Hf, on a native oxide, or for any precursor on a layer. The SiOCH slab may not be in its lowest form. ", "definitions": "Energies are electronic ones, in eV, with no zero-point term. A binding energy, a top and a reaction energy count from the surface and the molecule apart, and are negative where they lie lower. A reaction's top is its highest saddle, or what stands in for one, and its products may lie higher still. Its barrier is that top above the whole molecule's bound state, as it's given. No barrier was searched between that state and the gas or a path's start, so the desorption barrier is taken as the binding's size. A reaction's values are those of the site where its path was followed, and its product may lie lower at another. A table of the fastest reaction's rates takes each method's own fastest at each temperature. But on a layer each reaction's way in from the gas was followed too, and gives the top where it's the harder step. A layer's loss counts from the intact layer, with any co-reactant apart. It's that of one of the better-held molecules, so a weaker one may go sooner, and the last ones later. A method that has no value for it is given r²SCAN+rVV10's in the fates. Those and the uptakes are a freshly dosed layer's, before any co-reactant. A star marks what is bound to the surface, and ·H a molecule or ligand that has taken up a hydrogen.", "rates": {"about": "Rates are by transition-state theory, from each named method's energies on r²SCAN+rVV10's structures, with a value for each temperature. The spread is the range of the methods' logarithms. rev-vdW-DF2 and optB88-vdW are close kin, so their agreement shows little. Gases are ideal, with their translation, rigid rotation, symmetry number and spin. Calculated vibrations are r²SCAN+rVV10's harmonic ones, of the whole molecule and of the surface's light atoms that it engages. A small imaginary one counts as real, and any under 50 cm⁻¹ is raised to that. Estimated vibrations come from a rule of ours, which turns a gas's rigid motions into soft vibrations and is fitted to calculated ones, so their prefactors are only typical ones. On 919 calculated states, most of them outside that fit, it misses the free energy's thermal part by 12% on average (about 13-fold in a rate at 280 °C), and by far more with bulky ligands, so it's shifted to match a like calculated state where there is one. For a bulky precursor that is bonded or reacting on an insulator's layer, that shift instead comes from fits of ours to how tightly its structure is held, made on about 4,000 calculated states. With each face left out in turn, they miss those states' thermal part by 5% on average (about threefold in a rate at 250 °C). They're less sure in the most crowded states, and at a top that is no saddle. Every site is taken to cover 0.2 nm², to match the calculated one, to ignore its neighbours and to trap each molecule that strikes it while it's empty. Desorption follows from that by detailed balance. “At once” marks a constant over kT/h, about 10¹³ s⁻¹, where this theory fails and no spread is given. A reaction's rate is how fast an unreacted site is converted for good, if that were its only reaction. A product can fall back until its by-product leaves, or until a further step uses it up, which is assumed to take a second. Only the time that a site spends unreacted is counted, so a rate can exceed that step's. A layer's group that leaves as a molecule counts as lost only once it's in the gas. An H atom that splits off an arriving molecule on a metal is assumed not to return. The rate includes the wait for a molecule, so it can't exceed the collisions, and methods that all reach that limit may still differ on the barrier. Tunnelling, other conformers and a weakly bound molecule's free gliding are left out, so the spread isn't the whole error. These are single steps on an ideal face, and not rates of growth.", "celsius": [150, 250, 350], "pressures_Pa": {"precursor": 10, "inhibitor": 100, "co-reactant": 100}}, "surfaces": {"Cu(111)": {"is": "bare Cu(111)", "work_function_eV": {"r²SCAN+rVV10": 4.94}}, "SiOCH": {"is": "methylated amorphous SiO₂ (a model of SiOCH), with 2.8 Si–CH₃ and 1.4 OH per nm²", "note": "This is one patch of 1.5 nm² of one glass, whose sites differ from each other and from other patches'. It has strained small rings, and hollows about 5 Å deep. Its methyls are all on top, where a real low-k film also has them inside, and often pores.", "slab's_band_edges_from_the_vacuum_eV": {"r²SCAN+rVV10": {"highest_filled": -7.73, "lowest_empty": -1.43}, "HSE06-D3(BJ)": {"highest_filled": -8.57, "lowest_empty": -1.24}}}}, "precursor_on_the_clean_surfaces": {"Cu(111)": {"cell": "1.48 nm², 108 atoms before the gas, 3×3 k-points and 510 eV", "whole_molecule": {"held_by": "3 bonds between its Al and the face's Cu", "shortest_distances_Å": {"its Al to the face's Cu": 2.73}, "its_most_stretched_bond": "Al–C, by 3%", "bader_charge_of_the_bound_molecule_e": 0.01, "binding_energy_eV": {"r²SCAN+rVV10": -1.83, "rev-vdW-DF2": -1.35, "optB88-vdW": -1.56, "spread": "0.48 eV (26%)"}, "vibrations": "calculated", "desorption": {"log10_prefactor_per_second_at_250_C": 18.6, "log10_rate_constant_per_second": {"r²SCAN+rVV10": [-3.7, 0.6, 3.5], "rev-vdW-DF2": [2.1, 5.3, 7.4], "optB88-vdW": [-0.4, 3.2, 5.7], "spread": [5.8, 4.7, 3.9]}}}, "fastest_reaction_by_r²SCAN+rVV10_at_250_C": {"equation": "Al(iBu)₃ → AlC₈H₁₈* + C₄H₈* + H*, in which further bonds part too", "doubts": ["Some of these results are doubtful; see the notes after them."], "sort": "scission of one of its C–H bonds", "lengths_at_its_top_Å": {"C–H, parting": 1.76}, "bader_charge_of_the_gas's_atoms_at_its_end_e": 0.2, "barrier_eV": {"r²SCAN+rVV10": 0.9, "rev-vdW-DF2": 0.9, "optB88-vdW": 0.95, "spread": "0.05 eV (6%)"}, "top_eV": {"rev-vdW-DF2": -0.46, "optB88-vdW": -0.61}, "reaction_energy_eV": {"r²SCAN+rVV10": -2.01, "rev-vdW-DF2": -1.48, "optB88-vdW": -1.65, "spread": "0.53 eV (26%)"}, "vibrations": "calculated", "log10_prefactor_per_second_at_250_C": 12.4, "notes_on_the_results": {"doubts": ["By r²SCAN+rVV10 at 250 °C its H could return within a second, so its rate holds only if that H is carried off.", "Another proposed path, which might be lower, came to nothing in DFT.", "Bonds other than its own changed too, and the energies include that.", "Its reaction energy is that of a lower form of the product, to which no way was calculated."]}}, "log10_rate_of_the_fastest_reaction_per_site_per_second": {"r²SCAN+rVV10": [3.0, 4.1, 4.2], "rev-vdW-DF2": [3.1, 3.7, 2.9], "optB88-vdW": [2.5, 4.0, 3.9], "spread": [0.6, 0.4, 1.3]}, "other_reactions": [{"equation": "Al(iBu)₃ → Al(iBu)₂* + iBu*", "r²SCAN+rVV10": {"top_eV": -1.66, "reaction_energy_eV": -1.92}, "notes_on_the_results": {"doubts": ["At 250 °C its product mostly falls back."]}}]}, "SiOCH": {"cell": "1.45 nm², 109 atoms before the gas, 1×1 k-points and 540 eV", "doubts": ["Some of these results are doubtful; see the notes after them."], "whole_molecule": {"held_by": "1 bond between its Al and the face's O", "shortest_distances_Å": {"its Al to the face's O": 2.02}, "bader_charge_of_the_bound_molecule_e": 0.04, "binding_energy_eV": {"r²SCAN+rVV10": -1.3, "rev-vdW-DF2": -1.16, "optB88-vdW": -1.57, "HSE06-D3(BJ)": -1.4, "ωB97M-V": -1.39, "spread": "0.41 eV (32%)"}, "vibrations": "calculated", "desorption": {"log10_prefactor_per_second_at_250_C": 20.0, "log10_rate_constant_per_second": {"r²SCAN+rVV10": [5.7, 8.5, 10.3], "rev-vdW-DF2": [7.4, 11.5], "optB88-vdW": [2.5, 5.9, 8.1], "HSE06-D3(BJ)": [4.6, 7.5, 9.5], "ωB97M-V": [4.6, 7.6, 9.6]}}}, "fastest_reaction_by_r²SCAN+rVV10_at_250_C": {"equation": "O–H* + Al(iBu)₃ → O–Al(iBu)₂* + isobutane", "sort": "exchange of its iBu with the face's O–H", "lengths_at_its_top_Å": {"O–H, parting": 1.11, "Al–C, parting": 2.09, "H–C, forming": 1.6, "Al–O, forming": 1.91}, "barrier_eV": {"r²SCAN+rVV10": 0.3, "rev-vdW-DF2": 0.27, "optB88-vdW": 0.32, "HSE06-D3(BJ)": 0.29, "ωB97M-V": 0.45, "spread": "0.18 eV (60%)"}, "top_eV": {"r²SCAN+rVV10": -1.0, "rev-vdW-DF2": -0.89, "optB88-vdW": -1.25, "HSE06-D3(BJ)": -1.11, "ωB97M-V": -0.95, "spread": "0.36 eV (36%)"}, "reaction_energy_with_the_by_product_in_the_gas_eV": {"r²SCAN+rVV10": -2.38, "rev-vdW-DF2": -2.27, "optB88-vdW": -2.54, "HSE06-D3(BJ)": -2.43, "ωB97M-V": -2.42, "spread": "0.27 eV (11%)"}, "desorption_barrier_of_the_by_product_eV": {"r²SCAN+rVV10": 0.38, "rev-vdW-DF2": 0.33, "optB88-vdW": 0.51, "HSE06-D3(BJ)": 0.42, "ωB97M-V": 0.43, "spread": "0.18 eV (47%)"}, "vibrations": "calculated"}, "log10_rate_of_the_fastest_reaction_per_site_per_second": {"r²SCAN+rVV10": [4.3, 4.2, 4.1], "rev-vdW-DF2": [4.3, 4.2, 3.9], "optB88-vdW": [4.3, 4.2, 4.2], "HSE06-D3(BJ)": [4.3, 4.2, 4.2], "ωB97M-V": [4.3, 4.2, 4.1], "spread": [0.0, 0.0, 0.3]}, "notes_on_the_results": {"doubts": ["The bound molecule comes within 2.8 Å of its periodic image, so its energy includes that contact."]}}}, "inhibitor_on_the_clean_surfaces": {"Cu(111)": {"cell": "0.88 nm², 64 atoms before the gas, 4×4 k-points and 510 eV", "whole_molecule": {"held_by": "no bond or hydrogen bond, going by distances", "shortest_distances_Å": {"its N to the face's Cu": 2.36}, "its_most_stretched_bond": "Si–N, by 4%", "bader_charge_of_the_bound_molecule_e": 0.0, "binding_energy_eV": {"rev-vdW-DF2": -0.66, "optB88-vdW": -0.81}, "vibrations": "calculated", "desorption": {"log10_prefactor_per_second_at_250_C": 18.0, "log10_rate_constant_per_second": {"r²SCAN+rVV10": [7.8, 9.7, 11.0], "rev-vdW-DF2": [11.0, 12.4, "at once"], "optB88-vdW": [9.2, 10.9, 12.0], "spread": [3.2, 2.7, null]}}}, "fastest_reaction_by_r²SCAN+rVV10_at_250_C": {"equation": "SiMe₃(NMe₂) → C₅H₁₄NSi* + H*, by C–H scission", "doubts": ["Some of these results are doubtful; see the notes after them."], "sort": "scission of one of its C–H bonds", "lengths_at_its_top_Å": {"C–H, parting": 2.1}, "bader_charge_of_the_gas's_atoms_at_its_end_e": -0.26, "barrier_eV": {"r²SCAN+rVV10": 0.96, "rev-vdW-DF2": 0.87, "optB88-vdW": 0.94, "spread": "0.09 eV (9%)"}, "top_eV": {"r²SCAN+rVV10": 0.03, "rev-vdW-DF2": 0.21, "optB88-vdW": 0.13, "spread": "0.18 eV"}, "reaction_energy_eV": {"r²SCAN+rVV10": -0.37, "rev-vdW-DF2": -0.09, "optB88-vdW": -0.17, "spread": "0.28 eV (76%)"}, "vibrations": "calculated", "log10_prefactor_per_second_at_250_C": 13.2, "notes_on_the_results": {"doubts": ["By r²SCAN+rVV10 at 250 °C its H could return within a second, so its rate holds only if that H is carried off."]}}, "log10_rate_of_the_fastest_reaction_per_site_per_second": {"r²SCAN+rVV10": [0.8, 0.7, 0.7], "rev-vdW-DF2": [-1.3, -1.0, -0.8], "optB88-vdW": [-0.3, -0.2, -0.1], "spread": [2.1, 1.7, 1.5]}, "other_reactions": [{"equation": "SiMe₃(NMe₂) → SiMe₃* + NMe₂*", "r²SCAN+rVV10": {"top_eV": 0.87, "reaction_energy_eV": -0.45}}]}, "SiOCH": {"cell": "1.45 nm², 109 atoms before the gas, 1×1 k-points and 540 eV", "whole_molecule": {"held_by": "1 hydrogen bond between its N and the face's H", "shortest_distances_Å": {"its N to the face's H": 1.68}, "bader_charge_of_the_bound_molecule_e": 0.08, "binding_energy_eV": {"r²SCAN+rVV10": -0.84, "rev-vdW-DF2": -0.79, "optB88-vdW": -0.98, "HSE06-D3(BJ)": -0.88, "ωB97M-V": -0.82, "spread": "0.19 eV (23%)"}, "vibrations": "calculated", "desorption": {"log10_prefactor_per_second_at_250_C": 18.2, "log10_rate_constant_per_second": {"r²SCAN+rVV10": [9.3, 11.0, 12.2], "rev-vdW-DF2": [11.5, 12.6], "optB88-vdW": [7.6, 9.7, 11.0], "HSE06-D3(BJ)": [8.8, 10.6, 11.8], "ωB97M-V": [9.5, 11.2, 12.3]}}}, "fastest_reaction_by_r²SCAN+rVV10_at_250_C": {"equation": "O–H* + SiMe₃(NMe₂) → O–SiMe₃* + HNMe₂", "sort": "exchange of its NMe₂ with the face's O–H", "lengths_at_its_top_Å": {"O–H, parting": 1.65, "H–N, forming": 1.05, "Si–O, forming": 2.31}, "barrier_eV": {"r²SCAN+rVV10": 0.56, "rev-vdW-DF2": 0.52, "optB88-vdW": 0.49, "HSE06-D3(BJ)": 0.58, "ωB97M-V": 0.5, "spread": "0.09 eV (16%)"}, "top_eV": {"r²SCAN+rVV10": -0.28, "rev-vdW-DF2": -0.27, "optB88-vdW": -0.49, "HSE06-D3(BJ)": -0.3, "ωB97M-V": -0.32, "spread": "0.22 eV (79%)"}, "reaction_energy_with_the_by_product_in_the_gas_eV": {"r²SCAN+rVV10": -1.0, "optB88-vdW": -1.06, "HSE06-D3(BJ)": -1.07, "ωB97M-V": -1.02}, "desorption_barrier_of_the_by_product_eV": {"r²SCAN+rVV10": 0.41, "rev-vdW-DF2": 0.4, "optB88-vdW": 0.57, "HSE06-D3(BJ)": 0.46, "ωB97M-V": 0.45, "spread": "0.17 eV (41%)"}, "vibrations": "calculated", "log10_prefactor_per_second_at_250_C": 11.9}, "log10_rate_of_the_fastest_reaction_per_site_per_second": {"r²SCAN+rVV10": [0.6, 0.3, 0.0], "rev-vdW-DF2": [0.5, 0.2, 0.0], "optB88-vdW": [3.0, 2.2, 1.7], "HSE06-D3(BJ)": [0.8, 0.4, 0.2], "ωB97M-V": [0.6, 0.4]}}}, "inhibitor_layers": {"Cu(111)": {"form": "a layer of SiC₅H₁₄N from SiMe₃(NMe₂), held by C–Cu bonds (SiMe₃(NMe₂) → SiC₅H₁₄N* + ½ H₂)", "height_Å": 6.2, "bonds_to_the_face": {"C–Cu": {"for_each_molecule": 1.5, "mean_Å": 2.17}, "N–Cu": {"for_each_molecule": 0.2, "mean_Å": 2.19}}, "share_of_the_face_hidden_from_above": 0.98, "widest_opening_from_above_Å": 0.5, "widest_opening_with_one_missing_Å": 5.2, "energy_of_adding_the_first_eV": {"r²SCAN+rVV10": -0.1, "rev-vdW-DF2": 0.21, "optB88-vdW": 0.15, "spread": "0.31 eV (310%)"}, "notes_on_the_results": {"doubts": ["By r²SCAN+rVV10 this form wouldn't be taken up in 100 s at 100 Pa and then stay for a second, between 100 and 300 °C, so the layer may not form.", "At 200 °C, with the inhibitor at 100 Pa and what it gives off at 0.1 Pa, this layer's free energy is about 2.2 eV a cell above that of the clean face, by r²SCAN+rVV10 and a lone molecule's thermal terms. So it would fill only with more of the inhibitor, or less of that gas."]}}, "SiOCH": {"form": "a layer of SiC₃H₉ from SiMe₃(NMe₂), held by Si–O bonds, in place of some of the face's H (SiMe₃(NMe₂) + H* → SiC₃H₉* + C₂H₇N)", "doubts": ["Some of these results are doubtful; see the notes after them."], "molecules_in_the_cell": 1, "molecules_per_nm2": 0.7, "height_Å": 3.1, "bonds_to_the_face": {"Si–O": {"for_each_molecule": 1.0, "mean_Å": 1.65}}, "share_of_the_face_hidden_from_above": 0.2, "widest_opening_from_above_Å": 10.4, "face's_protons_left_in_the_cell": {"O–H": 1}, "energy_of_adding_the_first_eV": {"r²SCAN+rVV10": -1.0, "rev-vdW-DF2": -0.94, "optB88-vdW": -1.09, "ωB97M-V": -1.03}, "loss_by_H₂O": {"equation": "C₃H₉Si* + H₂O → C₃H₁₀OSi + H*", "top_eV": {"r²SCAN+rVV10": 1.09, "rev-vdW-DF2": 1.06, "optB88-vdW": 1.05, "HSE06-D3(BJ)": 1.21, "ωB97M-V": 1.15, "spread": "0.16 eV (15%)"}, "reaction_energy_with_the_by_product_in_the_gas_eV": {"r²SCAN+rVV10": 0.47, "rev-vdW-DF2": 0.47, "optB88-vdW": 0.61, "ωB97M-V": 0.54}, "vibrations": "calculated", "log10_rate_per_molecule_per_second": {"r²SCAN+rVV10": [-12.8, -10.2, -8.4], "rev-vdW-DF2": [-8.2], "optB88-vdW": [-12.2, -9.7, -8.0], "HSE06-D3(BJ)": [-14.2, -9.4], "ωB97M-V": [-13.4, -10.7]}}, "notes_on_the_results": {"doubts": ["The layer that we call full hides 20% of the face, not counting the face's own groups, and has an opening 10.4 Å wide. One more molecule can be added, and only our criterion on its energy stops the layer there."]}}}, "precursor_on_a_full_layer": {"Cu(111)": "It wasn't calculated, since this layer isn't shown to stay at any of these temperatures, by any of the methods.", "SiOCH": {"cell": "1.45 nm², with 121 atoms in the slab and its layer, 1×1 k-points and a cutoff of 540 eV", "whole_molecule": {"held_by": "no bond or hydrogen bond, going by distances", "shortest_distances_Å": {"its H to the face's H": 2.16}, "height_of_its_Al_above_the_undisturbed_layer's_highest_heavy_atom_Å": -0.7, "bader_charge_of_the_bound_molecule_e": 0.02, "binding_energy_eV": {"r²SCAN+rVV10": -0.83, "rev-vdW-DF2": -0.8, "optB88-vdW": -1.21, "HSE06-D3(BJ)": -0.98, "ωB97M-V": -0.97, "spread": "0.41 eV (49%)"}, "vibrations": "estimated", "desorption": {"log10_prefactor_per_second_at_250_C": 19.4, "log10_rate_constant_per_second": {"r²SCAN+rVV10": [10.8, "at once"], "rev-vdW-DF2": [12.8, "at once"], "optB88-vdW": [6.3, 10.6], "HSE06-D3(BJ)": [9.1, 11.1, 12.4], "ωB97M-V": [9.2, 11.2]}}}, "fastest_reaction_by_r²SCAN+rVV10_at_250_C": {"equation": "O–H* + Al(iBu)₃ → O–Al(iBu)₂* + isobutane", "sort": "exchange of its iBu with the face's O–H", "lengths_at_its_top_Å": {"O–H, parting": 1.16, "Al–C, parting": 2.13, "H–C, forming": 1.54, "Al–O, forming": 1.96}, "vibrations": "calculated and estimated", "log10_prefactor_per_second_at_250_C": 11.7}, "log10_rate_of_the_fastest_reaction_per_site_per_second": {"rev-vdW-DF2": [-12.4, -10.8, -9.6], "optB88-vdW": [-8.0, -7.2, -6.6], "HSE06-D3(BJ)": [-11.1, -9.7, -8.8], "ωB97M-V": [-11.2, -9.8, -8.8]}, "other_reactions": [{"equation": "O–[C₃H₉Si]* + Al(iBu)₃ → O–Al(iBu)₂* + [C₃H₉Si]iBu, where the inhibitor's group is in square brackets"}]}}, "precursor_on_a_layer_with_one_molecule_missing": {"Cu(111)": "It wasn't calculated, since this layer isn't shown to stay at any of these temperatures, by any of the methods.", "SiOCH": "The cell holds one molecule, so this is the clean surface."}, "comparison": {"about": "These are calculated steps on ideal slabs, and no forecast of whether or where a film grows, even where the methods agree. A rule that we built on such steps called 22 of 50 published cases of selective deposition rightly (44%), where always saying “no selectivity” gets 25. What follows comes from the same states as the rates above. The precursor's uptake is how often an empty site gains it for at least a second. Where the bound molecule stays that long, every collision is assumed to count, less any that a calculated saddle before that state turns back. Otherwise it's the collisions times the chance of its likeliest reaction that leaves its central atom there. It has a range where a product can fall back or carry that atom off, or where the whole molecule, if it ignored its neighbours, would fill most sites but leaves within a second, as the further step that uses that state up takes a second or no time. Where r²SCAN+rVV10 has a by-product leave within that second, its calculated exit is the further step, and gives no range. By our own criterion the inhibitor stays where a lone molecule takes the layer's form within 100 s at 100 Pa, and then can't return to the gas within a second. A form that loses an H to a metal, or an acidic one to a bare metallic nitride's N or a metal's adsorbed O (whose hop to the metal is assumed), stays instead unless it's over 0.2 eV uphill in free energy, with that H adsorbed or gone as H₂ at 0.1 Pa, and always where we lack the H's energy. The layer is then taken to be complete, unless heat removes one of its molecules, or takes one over the top of a scission on a metal (other than a β hydrogen's), within a second, which may only thin it, and the precursor then has no rate. Nor has it where a form that wouldn't last crosses such a top, or loses one of two fragments other than H, sooner than it returns to the gas. Otherwise, where no form stays the surface is taken to be clean, though a few molecules may still break there, and where only another form does, whose layer wasn't calculated, the precursor has no rate. A layer is full by our own cut-off on what a further molecule gains, and a missing molecule's site is as it was before the inhibitor came. Further bonds, cross-links and reactions of a molecule's leftover ligands are left out, and only a few sorts of loss were searched. A form that has given off a by-product is assumed not to return, though on a hydroxylated oxide it might, by taking a neighbouring OH's proton.", "the_inhibitor's_fate": {"Cu(111)": {"r²SCAN+rVV10": ["doesn't stay", "doesn't stay", "doesn't stay"], "rev-vdW-DF2": ["doesn't stay", "doesn't stay", "doesn't stay"], "optB88-vdW": ["doesn't stay", "doesn't stay", "doesn't stay"]}, "SiOCH": {"note": "These leave out its decomposition, which has no calculated rate.", "r²SCAN+rVV10": ["stays", "stays", "stays"], "rev-vdW-DF2": ["stays", "stays", "stays"], "optB88-vdW": ["stays", "stays", "stays"], "HSE06-D3(BJ)": ["stays", "stays", "stays"], "ωB97M-V": ["stays", "stays", "stays"]}}, "log10_of_the_precursor's_uptake_on_Cu(111)_over_that_on_SiOCH": {"without the inhibitor": {"r²SCAN+rVV10": [0.0, 0.0, 0.0], "rev-vdW-DF2": [0.0, -0.5, "-1.1 to 0.2"], "optB88-vdW": [0.0, 0.0, -0.3], "spread": [0.0, 0.5]}}, "at_250_C": {"the inhibitor": "By r²SCAN+rVV10, on Cu(111) the inhibitor doesn't stay, and on SiOCH it stays. On SiOCH one more molecule would still lower the free energy, by about 0.4 eV, so a real layer may be denser, and may block better. On SiOCH the layer that we call full hides only 20% of the face, not counting any groups of the face's own. On SiOCH no rate is given for the layer's loss by heat.", "without the inhibitor": "By r²SCAN+rVV10, on Cu(111) the precursor is taken up by reacting (Al(iBu)₃ → AlC₈H₁₈* + C₄H₈* + H*, in which further bonds part too), at about 10^4 s⁻¹. On Cu(111) that holds only if the H that it loses doesn't return. On SiOCH the precursor is taken up by reacting (O–H* + Al(iBu)₃ → O–Al(iBu)₂* + isobutane), at about 10^4 s⁻¹. Its calculated uptake is within tenfold on the two by all 3 methods. It's over 1 s⁻¹ on both by all 3 methods."}}, "run_times": {"about": "Measured hours of all the calculations that this pair draws on, most of which other records share. A card is a GPU.", "programs": ["dft", "dft", "PET-MAD-S 1.6.0", "dft-python", "simple-dftd3 1.7"], "r²SCAN+rVV10": {"core_hours": 2076.59}, "rev-vdW-DF2": {"core_hours": 85.73}, "optB88-vdW": {"core_hours": 107.0}, "HSE06-D3(BJ)": {"core_hours": 20.29, "card_hours": 0.09}, "ωB97M-V": {"core_hours": 66.89, "card_hours": 0.17}, "searches, and other runs": {"core_hours": 549.96, "card_hours": 0.13}}}